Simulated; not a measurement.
{"material": "amorphous Al₀.₉Y₀.₁O₁.₅ on GaN", "family": "amorphous insulators on GaN and silicon carbide", "design": {"channel": "GaN", "host": "Al", "guest": "Y", "share": 0.1, "nitrogen": 0}, "what": "one cell of amorphous Al₀.₉Y₀.₁O₁.₅", "formula": "Al43Y5O72", "method": "Quenched from the melt with the learned potential PET-MAD, which also gave the vibrations, and relaxed with its cell in r²SCAN (our DFT code). The gap with vibrations is from one snapshot, so its difference from the gap at rest is noisy. A gap is at Γ. It passes over one filled level for every 20 anions, and up to as many empty ones that are spread over fewer than ten atoms. Our DFT code is version 0.2.0, and VASP is version 6.6.1, in our patched build r10. PET-MAD gives forces in two ways, as the gradient of its energy and by a quicker direct prediction, which needn't agree with it. This cell was quenched with the gradient, and the glasses in the method's own check against measurements with the direct forces. The optical permittivity is from r²SCAN in VASP.", "check_against_measurements": {"summary": "Barriers for holes were compared with 18 photoemission values from three groups, mostly of simple oxides on GaN. A change of insulator within one group's values was 0.63 eV off, against 1.03 eV for predicting no change, but among the metal oxides alone it was hardly better than predicting no change. Barriers for electrons failed the same check (1.6 eV off, no better than no change), and oxynitrides, the interface's own dipole and the other properties are unchecked.", "properties": {"barrier for holes": {"bar": "missed, with an error in a change of 0.63 eV, where 0.5 was allowed and predicting no change gives 1.03", "least_change_taken_as_resolved": "0.65 eV"}}, "failed": {"barrier for electrons": "an error in a change of 1.63 eV, against a bar of 0.50 and 1.60 for predicting no change"}}, "known_limit": "Against 12 measured cases on GaN and SiC, ten of this method's conduction edges were within about 0.8 eV, as often high as low. MgO's was about 3 eV too low, and that of an oxide of Al and Ti 1.5 eV too high. So a change in the barrier for electrons between insulators was no better than predicting none.", "caveats": ["By our own rule, a cell is partly crystallised if its cations' strongest Bragg peak is over half a perfect crystal's. Glassy ones have 0.15 to 0.4 of it, and some lie between.", "The hybrid's gaps of these glasses can miss those of real films by about 2 eV either way. Silica's is 9.9 eV against a measured 8.9 (Afanas'ev and Stesmans, 2000), and MgO's barriers on GaN are 2.3 eV for holes and 0.1 for electrons, against a measured 1.2 and 2.8 (Supardan and colleagues, 2019)."], "quench_ps": 13.8, "partly_crystallised": false, "density_g_cm3": 3.065, "optical_permittivity_zz": 2.686, "gap_ev": {"r2scan": 4.589, "hse06": 5.653, "dielectric_dependent_pbe0": 7.623, "dielectric_dependent_pbe0_with_vibrations": 7.367}, "cations": {"Al": {"anions_around": 4.326, "median_bond_angstrom": 1.782}, "Y": {"anions_around": 6.8, "median_bond_angstrom": 2.322}}, "largest_force_left_ev_angstrom": 0.027, "structure_from_learned_potential": {"lattice_angstrom": [[11.447, 0.0, 0.0], [0.0, 11.447, 0.0], [0.0, 0.0, 11.447]], "sites_fractional": [["O", 0.3471, 0.7689, 0.5154], ["O", 0.3555, 0.3939, 0.4286], ["O", 0.1824, 0.2736, 0.4207], ["O", 0.0125, 0.0806, 0.4261], ["Al", 0.5042, 0.4261, 0.3923], ["O", 0.5649, 0.5553, 0.3512], ["Al", 0.9992, 0.2784, 0.8422], ["O", 0.4495, 0.158, 0.4195], ["Al", 0.6097, 0.0329, 0.6651], ["O", 0.1814, 0.7003, 0.05], ["O", 0.5197, 0.0154, 0.0181], ["O", 0.9345, 0.2915, 0.9805], ["Al", 0.1755, 0.2806, 0.6676], ["O", 0.9405, 0.8866, 0.8483], ["Al", 0.6585, 0.6212, 0.9233], ["O", 0.5568, 0.3937, 0.5334], ["Al", 0.6608, 0.6652, 0.3685], ["Al", 0.4939, 0.8029, 0.5617], ["Al", 0.1281, 0.0474, 0.1063], ["Al", 0.8631, 0.2746, 0.2702], ["Al", 0.6608, 0.8019, 0.7783], ["O", 0.2665, 0.0775, 0.5187], ["Al", 0.325, 0.2377, 0.4771], ["Al", 0.2812, 0.0097, 0.8627], ["O", 0.19, 0.5909, 0.4783], ["Al", 0.202, 0.4295, 0.4477], ["Al", 0.6271, 0.3047, 0.1604], ["O", 0.1451, 0.9058, 0.4317], ["Al", 0.5171, 0.4091, 0.9049], ["O", 0.5739, 0.7724, 0.9239], ["O", 0.714, 0.6265, 0.0659], ["Al", 0.2723, 0.8283, 0.3875], ["O", 0.3947, 0.1164, 0.8393], ["O", 0.2238, 0.7298, 0.2817], ["O", 0.5528, 0.1735, 0.6667], ["O", 0.1521, 0.4161, 0.6008], ["Al", 0.0659, 0.977, 0.3159], ["Al", 0.7799, 0.6532, 0.6018], ["O", 0.5288, 0.7531, 0.7008], ["O", 0.7575, 0.0419, 0.623], ["O", 0.5862, 0.1522, 0.178], ["O", 0.3265, 0.2616, 0.6378], ["Al", 0.0988, 0.7629, 0.1588], ["Al", 0.2894, 0.6423, 0.5844], ["O", 0.7388, 0.4826, 0.8775], ["O", 0.5344, 0.371, 0.7563], ["O", 0.9846, 0.968, 0.6258], ["O", 0.9159, 0.9213, 0.2615], ["O", 0.0365, 0.4987, 0.0836], ["O", 0.7477, 0.7417, 0.262], ["O", 0.9518, 0.7818, 0.0637], ["Al", 0.638, 0.2751, 0.583], ["Al", 0.537, 0.4892, 0.6527], ["O", 0.8345, 0.8912, 0.4448], ["O", 0.742, 0.1323, 0.9958], ["O", 0.7709, 0.3577, 0.1765], ["O", 0.5598, 0.3203, 0.2973], ["O", 0.9482, 0.1314, 0.8265], ["O", 0.2053, 0.5147, 0.8895], ["Y", 0.41, 0.1761, 0.0281], ["Al", 0.6758, 0.7662, 0.1255], ["Al", 0.8035, 0.457, 0.7311], ["Y", 0.8848, 0.1957, 0.5692], ["O", 0.7652, 0.3243, 0.6528], ["Al", 0.4335, 0.2401, 0.7489], ["O", 0.7683, 0.7184, 0.8581], ["Al", 0.6562, 0.0467, 0.0825], ["O", 0.1653, 0.0027, 0.7698], ["O", 0.1523, 0.2898, 0.8242], ["O", 0.3932, 0.9241, 0.3574], ["O", 0.9773, 0.0462, 0.0537], ["O", 0.6333, 0.9991, 0.337], ["O", 0.9918, 0.6238, 0.8896], ["O", 0.4072, 0.5669, 0.6465], ["Y", 0.8509, 0.4649, 0.0335], ["O", 0.1208, 0.9107, 0.1793], ["Al", 0.1091, 0.5905, 0.9831], ["Al", 0.0618, 0.2134, 0.3484], ["Al", 0.1332, 0.6224, 0.3388], ["Al", 0.9002, 0.9193, 0.1056], ["O", 0.3792, 0.3286, 0.8929], ["O", 0.2177, 0.679, 0.7125], ["O", 0.2228, 0.3344, 0.0763], ["Al", 0.1133, 0.0361, 0.5468], ["Al", 0.0152, 0.995, 0.7781], ["O", 0.675, 0.5568, 0.6622], ["Al", 0.4012, 0.0242, 0.4761], ["O", 0.8104, 0.1314, 0.2639], ["Al", 0.5376, 0.8773, 0.3149], ["O", 0.5023, 0.9593, 0.5736], ["O", 0.0064, 0.7007, 0.2939], ["O", 0.9478, 0.3947, 0.7656], ["Al", 0.9125, 0.7537, 0.9095], ["Al", 0.841, 0.9178, 0.5953], ["O", 0.147, 0.4741, 0.3], ["Al", 0.1124, 0.3944, 0.1677], ["O", 0.243, 0.0658, 0.0082], ["O", 0.7435, 0.913, 0.0939], ["Y", 0.3779, 0.6853, 0.8271], ["O", 0.0098, 0.2919, 0.2161], ["O", 0.1312, 0.108, 0.2478], ["Y", 0.0701, 0.5495, 0.7199], ["O", 0.7586, 0.7998, 0.6501], ["Al", 0.8862, 0.1449, 0.9734], ["O", 0.5428, 0.8086, 0.1835], ["O", 0.6898, 0.1977, 0.4613], ["O", 0.6134, 0.9512, 0.7947], ["Al", 0.2362, 0.3709, 0.9284], ["O", 0.8932, 0.5767, 0.662], ["Al", 0.8729, 0.7654, 0.3492], ["Al", 0.51, 0.9131, 0.9078], ["O", 0.5126, 0.5598, 0.9027], ["O", 0.9267, 0.2884, 0.4113], ["O", 0.0746, 0.1768, 0.6226], ["Al", 0.5912, 0.1633, 0.3442], ["O", 0.5764, 0.7796, 0.4338], ["O", 0.3653, 0.8792, 0.869], ["O", 0.7963, 0.659, 0.4502], ["O", 0.554, 0.3333, 0.0313], ["Al", 0.7924, 0.999, 0.3358]]}, "structure_after_r2scan": {"lattice_angstrom": [[11.002, -0.015, 0.11], [-0.015, 11.699, -0.13], [0.11, -0.13, 11.607]], "sites_fractional": [["O", 0.3379, 0.7701, 0.5179], ["O", 0.3598, 0.3904, 0.4255], ["O", 0.1822, 0.2738, 0.4224], ["O", 0.0055, 0.0838, 0.4264], ["Al", 0.5137, 0.4234, 0.3906], ["O", 0.5592, 0.5565, 0.3529], ["Al", 0.9941, 0.2728, 0.8396], ["O", 0.4539, 0.1582, 0.4163], ["Al", 0.6079, 0.0323, 0.6665], ["O", 0.1889, 0.6957, 0.0537], ["O", 0.5166, 0.0148, 0.011], ["O", 0.9482, 0.2813, 0.9856], ["Al", 0.1725, 0.2827, 0.6604], ["O", 0.9375, 0.8839, 0.8551], ["Al", 0.6449, 0.6294, 0.9251], ["O", 0.5628, 0.3994, 0.531], ["Al", 0.656, 0.6653, 0.3718], ["Al", 0.488, 0.8097, 0.5613], ["Al", 0.1359, 0.0431, 0.1113], ["Al", 0.864, 0.2816, 0.2673], ["Al", 0.6606, 0.7975, 0.7708], ["O", 0.2622, 0.0833, 0.5186], ["Al", 0.3299, 0.2408, 0.4748], ["Al", 0.2789, 0.0135, 0.8628], ["O", 0.1886, 0.5865, 0.4736], ["Al", 0.2007, 0.4283, 0.4452], ["Al", 0.6323, 0.2965, 0.1534], ["O", 0.1396, 0.9085, 0.4308], ["Al", 0.5431, 0.4135, 0.8969], ["O", 0.5612, 0.7705, 0.9114], ["O", 0.709, 0.6364, 0.0609], ["Al", 0.2697, 0.8283, 0.3911], ["O", 0.392, 0.1192, 0.837], ["O", 0.2319, 0.7281, 0.2842], ["O", 0.5562, 0.1722, 0.677], ["O", 0.1461, 0.4153, 0.5979], ["Al", 0.0684, 0.9793, 0.3163], ["Al", 0.7856, 0.6466, 0.6034], ["O", 0.5264, 0.7543, 0.6916], ["O", 0.7573, 0.0339, 0.6117], ["O", 0.5742, 0.151, 0.177], ["O", 0.3299, 0.2643, 0.634], ["Al", 0.1077, 0.7644, 0.1623], ["Al", 0.2809, 0.6449, 0.5836], ["O", 0.7105, 0.4758, 0.8792], ["O", 0.54, 0.3723, 0.7431], ["O", 0.9887, 0.9611, 0.6279], ["O", 0.9183, 0.9409, 0.2543], ["O", 0.0395, 0.4921, 0.0832], ["O", 0.7483, 0.7383, 0.2664], ["O", 0.9548, 0.7843, 0.0661], ["Al", 0.6307, 0.2842, 0.5993], ["Al", 0.5306, 0.4922, 0.6487], ["O", 0.8433, 0.8861, 0.4383], ["O", 0.7466, 0.1322, 0.0169], ["O", 0.7802, 0.3559, 0.1647], ["O", 0.5817, 0.3202, 0.2986], ["O", 0.9414, 0.1271, 0.8304], ["O", 0.2111, 0.5166, 0.8914], ["Y", 0.4114, 0.183, 0.0222], ["Al", 0.6781, 0.7666, 0.1335], ["Al", 0.7951, 0.4591, 0.7356], ["Y", 0.8724, 0.1986, 0.5528], ["O", 0.7716, 0.3277, 0.6574], ["Al", 0.4303, 0.2412, 0.7516], ["O", 0.7655, 0.7117, 0.8518], ["Al", 0.6489, 0.0421, 0.0865], ["O", 0.1617, 0.0111, 0.7713], ["O", 0.1512, 0.301, 0.8153], ["O", 0.3909, 0.9254, 0.3631], ["O", 0.9848, 0.0415, 0.0537], ["O", 0.6361, 0.9991, 0.3389], ["O", 0.9887, 0.6216, 0.9003], ["O", 0.3975, 0.5676, 0.6453], ["Y", 0.8568, 0.4515, 0.012], ["O", 0.1322, 0.9096, 0.1821], ["Al", 0.1111, 0.5886, 0.9895], ["Al", 0.0637, 0.2128, 0.346], ["Al", 0.1402, 0.6174, 0.3336], ["Al", 0.9024, 0.9202, 0.1035], ["O", 0.3899, 0.3287, 0.8852], ["O", 0.2038, 0.6784, 0.7118], ["O", 0.2325, 0.3338, 0.0676], ["Al", 0.1075, 0.0406, 0.5483], ["Al", 0.0079, 0.9914, 0.7801], ["O", 0.6731, 0.5582, 0.6665], ["Al", 0.4018, 0.0299, 0.475], ["O", 0.7913, 0.1454, 0.2845], ["Al", 0.5386, 0.8791, 0.3176], ["O", 0.4966, 0.9628, 0.5751], ["O", 0.0096, 0.6991, 0.2912], ["O", 0.931, 0.4044, 0.8065], ["Al", 0.91, 0.7525, 0.9144], ["Al", 0.8438, 0.9123, 0.5877], ["O", 0.1513, 0.4705, 0.2951], ["Al", 0.1178, 0.3897, 0.1632], ["O", 0.2463, 0.0676, 0.0087], ["O", 0.7404, 0.911, 0.0948], ["Y", 0.3695, 0.687, 0.8292], ["O", 0.0179, 0.2842, 0.2133], ["O", 0.1368, 0.1051, 0.2513], ["Y", 0.0726, 0.5388, 0.7325], ["O", 0.7696, 0.7933, 0.6473], ["Al", 0.8944, 0.1405, 0.9804], ["O", 0.5393, 0.8124, 0.1868], ["O", 0.6842, 0.203, 0.478], ["O", 0.6159, 0.9464, 0.7898], ["Al", 0.243, 0.3743, 0.9226], ["O", 0.8969, 0.5642, 0.662], ["Al", 0.8738, 0.7553, 0.3552], ["Al", 0.5068, 0.9124, 0.9031], ["O", 0.4995, 0.5591, 0.8989], ["O", 0.9288, 0.2959, 0.4053], ["O", 0.063, 0.1811, 0.6255], ["Al", 0.6082, 0.1672, 0.3448], ["O", 0.5741, 0.7834, 0.4334], ["O", 0.357, 0.8818, 0.8653], ["O", 0.7962, 0.6547, 0.4524], ["O", 0.5617, 0.3335, 0.0264], ["Al", 0.7986, 0.0031, 0.34]]}, "run_times": ["r²SCAN and HSE06 on the channel's crystal in our DFT code (4 atoms): 11 s on 16 vCPUs (Intel Xeon).", "melt and quench of the insulator on the channel with PET-MAD, 10 runs (302 atoms): 955 to 2,778 s each on 16 vCPUs (AMD EPYC, Intel Xeon).", "r²SCAN relaxation of the stack in our DFT code, 10 runs (392 atoms): 277 to 527 s each on 16 vCPUs (AMD EPYC, Intel Xeon).", "melt, quench and vibrations of the glass with PET-MAD, on its energy's gradient, 6 runs (120 atoms): 4,502 to 6,477 s each on 4 vCPUs (AMD EPYC).", "r²SCAN relaxation of the glass in our DFT code, 6 runs (120 atoms): 83 to 500 s each on 16 vCPUs (AMD EPYC, Intel Xeon).", "levels of the glass in our DFT code, once with HSE06 and twice with dielectric-dependent PBE0, 6 runs (120 atoms): 126 to 377 s each on 16 vCPUs (AMD EPYC, Intel Xeon)."]}